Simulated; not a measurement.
{"formula": "Ca(OH)Cl", "space_group": "P6_3mc", "property": "point defect", "of": {"defect": "interstitial H"}, "method": {"name": "HSE06 supercell at one k-point, with the atoms held where r²SCAN left them after a search in PBEsol, and corrected for its size", "program": "VASP 6.6.1, with our DFT code for the band gap and the permittivities, and pydefect 0.10.1 for the correction", "known_error": "Hydrogen's levels were 0.09 eV from measured ones on average in eight semiconductors, though in wide gaps it came out deep where a shallow state is also seen."}, "notes": ["Charges from +1 to −1 were calculated, in a supercell of 56 atoms whose images lie 10.2 Å apart. There, at one mean-value k-point, away from Γ, VASP relaxed eleven defect structures with PBEsol, and then, with r²SCAN, the best at each charge that the defect held. A relaxation stops, often at its first step in the second functional, once it is predicted to gain under 4 meV more in the first or 8 meV in the second, and that gain is counted. One that runs out of steps may have up to 50 meV left. The size correction (after Kumagai and Oba) uses a static permittivity of 6.2 to 7.0 by axis.", "Only its likeliest places were calculated, so a lower one may have been missed. Only the nearest neighbours are listed, so longer bonds may be left out.", "The remaining notes are on the crystal's structure and ground state.", "The gap in r²SCAN is typically 20 to 30% too narrow, by our tests."], "caution": "Some of these results are doubtful; see the notes after them.", "values": {"host_band_gap_eV": 6.89, "stable_charges": [1, -1], "transition_levels": [{"charges": "+1/-1", "above_valence_band_eV": 4.17, "below_conduction_band_eV": 2.73}]}, "structure": {"cell": {"a": 3.866, "c": 9.81}, "sites": [["Ca", "2b", "1/3", "2/3", 0], ["O", "2a", 0, 0, 0.0667], ["H", "2a", 0, 0, 0.1652], ["Cl", "2b", "1/3", "2/3", 0.3164]], "relaxed_in": "r²SCAN", "starting_structure": "a calculated one from the Materials Project"}, "ground_state": {"method": "r²SCAN", "program": "our DFT code", "energy_above_hull_meV_per_atom": 0, "magnetic_order": "none"}, "notes_on_the_results": {"notes": ["VASP then ran HSE06 on three of the defect's structures and on the perfect cell, with the atoms held. Those are the states that were stable in r²SCAN or might become so, and the hybrid hasn't tested any other charge. The valence-band top is the perfect cell's highest level, moved by r²SCAN's step from its k-point to the true top, and the gap of 6.9 eV is HSE06's by our DFT code.", "As the Fermi level rises through the gap, the defect's charge goes from +1 to −1. (+1/−1) lies 4.17 eV above the valence-band top and 2.73 eV below the conduction-band bottom. It takes more than one electron at once (negative U), and there the charge 0 lies 0.65 eV higher.", "Counting from the valence-band top, the study from r²SCAN's energies, in the same gap, has (+1/−1) at 4.04 eV.", "At a charge of +1, it has 1 O at 1.00 Å. At a charge of −1, it has 3 Ca at 2.19 Å, 3 H at 2.50 to 2.57 Å and 3 O at 2.53 Å.", "HSE06 often makes so wide a gap too narrow, by a few tenths of an eV or, in the widest, by over 2 eV, so levels may lie further from one edge or both than is given, and one just inside the true gap may be missed."]}, "run_times": {"this_property": ["Our DFT code, r²SCAN single point (8 atoms, 108 k-points): 7 s on 4 vCPUs (Intel Xeon).", "Our DFT code, HSE06 single point with band energies (8 atoms, 50 k-points, bands at 1 k-point): 7 s on 16 vCPUs (AMD EPYC).", "Our DFT code, r²SCAN single point with band energies (8 atoms, 192 k-points, bands at 4 k-points): 8 s on 4 vCPUs (Intel Xeon).", "Our DFT code, r²SCAN DFPT Γ-point phonons, permittivity and Born charges with their ground state (8 atoms, 108 k-points, further k-points of its own for the field's response): 23 s on 4 vCPUs (AMD EPYC).", "pydefect, finite-size charge corrections, 15 runs: 1 to 3 s each on 4 vCPUs, summing to 34 s.", "Its runs, timed or not, include those on the perfect crystal, and the semilocal search for the defect's structures."]}}